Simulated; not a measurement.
{"series": "Core levels of the products of the adsorption of SiHMe3 on Ru(0001)", "what_changes": "how the surface is ended", "about": "These values are gathered from the members' own records, and the series may have further members that aren't given here. A pair of members is compared in the methods that have both. The methods disagree on it if two put it in opposite orders, each by more than any stated margin, and it's otherwise too close to tell if one is within that margin. Signs are counted likewise. A percentage is null where the mean size is within the margin. Agreement between methods doesn't show that they're right.", "quantities": [{"quantity": "Si 2p3/2 binding energy from the Fermi level, in eV", "methods_and_checks": ["Plane-wave PAW DFT in VASP 6.6.1, as the difference of total energies with and without a core hole, corrected on a surface for the hole's periodic images. Each functional takes the same structure, which r²SCAN+rVV10 in our DFT code relaxed, mostly from a learned potential's proposal. Each element's binding energies are tied to one measured line, so the functionals' agreement on their size shows little, and it's their changes between members that test them. The runs have a frozen core, and on our test molecules r²SCAN's 2p shifts of Al, Si, P and S were on average 6 to 7% larger than all-electron PySCF's, by up to 0.6 eV, and some metals' were off by as large a share or more. A small shift whose initial- and final-state parts nearly cancel can be off by a larger one. A member with unlike atoms of an element gives the sort that its note names. Unless the quantity names an element, that atom can be of another element from one member to the next, as the one that binds comes first. Outside metals each face has its own zero, its vacuum level, so a change of binding energy between faces includes that of their potentials, and spectra wouldn't show it as it stands. Members can differ in their site and coverage, and their own records have the known errors."], "members": [{"member": "bare Ru(0001)", "note": "2p3/2 of Si in C3H9Si, bonded to 3 C, and to 3 Ru of the surface; its sort is unchecked against measurements", "r²SCAN": 99.63, "RPBE": 99.67, "PBEsol": 99.7}, {"member": "Ru(0001), with a quarter layer of O in hcp hollows (2×2)", "note": "2p3/2 of Si in C3H9Si, bonded to 3 C, and to O of the surface; its sort is unchecked against measurements", "r²SCAN": 100.84, "RPBE": 100.85, "PBEsol": 100.75}], "agreement": {"margin": 0.1, "all methods": {"on_each_member's_sign": {"agree": 2, "disagree": 0}, "on_each_pair's_order": {"agree": 1, "disagree": 0}}, "RPBE against r²SCAN": {"on_each_member's_sign": {"agree": 2, "disagree": 0}, "on_each_pair's_order": {"agree": 1, "disagree": 0}, "mean_difference": 0.025, "mean_absolute_difference_as_percent_of_the_mean_size": 0.0, "mean_absolute_difference_in_changes_between_members_as_percent_of_their_mean_size": 2.5}, "PBEsol against r²SCAN": {"on_each_member's_sign": {"agree": 2, "disagree": 0}, "on_each_pair's_order": {"agree": 1, "disagree": 0}, "mean_difference": -0.01, "mean_absolute_difference_as_percent_of_the_mean_size": 0.1, "mean_absolute_difference_in_changes_between_members_as_percent_of_their_mean_size": 13.2}}}, {"quantity": "shift from free SiHMe3's Si bonded to H and 3 C, in eV", "methods_and_checks": ["Plane-wave PAW DFT in VASP 6.6.1, as the difference of total energies with and without a core hole, corrected on a surface for the hole's periodic images. Each functional takes the same structure, which r²SCAN+rVV10 in our DFT code relaxed, mostly from a learned potential's proposal. Each element's binding energies are tied to one measured line, so the functionals' agreement on their size shows little, and it's their changes between members that test them. The runs have a frozen core, and on our test molecules r²SCAN's 2p shifts of Al, Si, P and S were on average 6 to 7% larger than all-electron PySCF's, by up to 0.6 eV, and some metals' were off by as large a share or more. A small shift whose initial- and final-state parts nearly cancel can be off by a larger one. A member with unlike atoms of an element gives the sort that its note names. Unless the quantity names an element, that atom can be of another element from one member to the next, as the one that binds comes first. Outside metals each face has its own zero, its vacuum level, so a change of binding energy between faces includes that of their potentials, and spectra wouldn't show it as it stands. Members can differ in their site and coverage, and their own records have the known errors."], "members": [{"member": "bare Ru(0001)", "note": "2p3/2 of Si in C3H9Si, bonded to 3 C, and to 3 Ru of the surface; counted from free SiHMe3's Si bonded to H and 3 C; its sort is unchecked against measurements", "r²SCAN": -1.29, "RPBE": -1.38, "PBEsol": -1.12}, {"member": "Ru(0001), with a quarter layer of O in hcp hollows (2×2)", "note": "2p3/2 of Si in C3H9Si, bonded to 3 C, and to O of the surface; counted from free SiHMe3's Si bonded to H and 3 C; its sort is unchecked against measurements", "r²SCAN": 0.08, "RPBE": -0.05, "PBEsol": 0.06}], "agreement": {"margin": 0.1, "all methods": {"on_each_member's_sign": {"agree": 1, "disagree": 0, "too_close_to_tell": 1}, "on_each_pair's_order": {"agree": 1, "disagree": 0}}, "RPBE against r²SCAN": {"on_each_member's_sign": {"agree": 1, "disagree": 0, "too_close_to_tell": 1}, "on_each_pair's_order": {"agree": 1, "disagree": 0}, "mean_difference": -0.11, "mean_absolute_difference_as_percent_of_the_mean_size": 16.1, "mean_absolute_difference_in_changes_between_members_as_percent_of_their_mean_size": 2.9}, "PBEsol against r²SCAN": {"on_each_member's_sign": {"agree": 1, "disagree": 0, "too_close_to_tell": 1}, "on_each_pair's_order": {"agree": 1, "disagree": 0}, "mean_difference": 0.075, "mean_absolute_difference_as_percent_of_the_mean_size": 13.9, "mean_absolute_difference_in_changes_between_members_as_percent_of_their_mean_size": 13.9}}}, {"quantity": "C 1s binding energy from the Fermi level, in eV", "methods_and_checks": ["Plane-wave PAW DFT in VASP 6.6.1, as the difference of total energies with and without a core hole, corrected on a surface for the hole's periodic images. Each functional takes the same structure, which r²SCAN+rVV10 in our DFT code relaxed, mostly from a learned potential's proposal. Each element's binding energies are tied to one measured line, so the functionals' agreement on their size shows little, and it's their changes between members that test them. The runs have a frozen core, and on our test molecules r²SCAN's 2p shifts of Al, Si, P and S were on average 6 to 7% larger than all-electron PySCF's, by up to 0.6 eV, and some metals' were off by as large a share or more. A small shift whose initial- and final-state parts nearly cancel can be off by a larger one. A member with unlike atoms of an element gives the sort that its note names. Unless the quantity names an element, that atom can be of another element from one member to the next, as the one that binds comes first. Outside metals each face has its own zero, its vacuum level, so a change of binding energy between faces includes that of their potentials, and spectra wouldn't show it as it stands. Members can differ in their site and coverage, and their own records have the known errors."], "members": [{"member": "bare Ru(0001)", "note": "1s of C in C3H9Si, bonded to 3 H and Si, and to Ru of the surface; its sort is unchecked against measurements", "r²SCAN": 283.62, "RPBE": 283.65, "PBEsol": 283.66}, {"member": "Ru(0001), with a quarter layer of O in hcp hollows (2×2)", "note": "1s of C in C3H9Si, bonded to 3 H and Si; its own record has a doubt; its sort is unchecked against measurements. With a hole in every cell the work function is under 2 eV, so the species probably draws too many electrons.", "r²SCAN": 284.15, "RPBE": 284.23, "PBEsol": 284.1}], "agreement": {"margin": 0.1, "all methods": {"on_each_member's_sign": {"agree": 2, "disagree": 0}, "on_each_pair's_order": {"agree": 1, "disagree": 0}}, "RPBE against r²SCAN": {"on_each_member's_sign": {"agree": 2, "disagree": 0}, "on_each_pair's_order": {"agree": 1, "disagree": 0}, "mean_difference": 0.055, "mean_absolute_difference_as_percent_of_the_mean_size": 0.0, "mean_absolute_difference_in_changes_between_members_as_percent_of_their_mean_size": 9.4}, "PBEsol against r²SCAN": {"on_each_member's_sign": {"agree": 2, "disagree": 0}, "on_each_pair's_order": {"agree": 1, "disagree": 0}, "mean_difference": -0.005, "mean_absolute_difference_as_percent_of_the_mean_size": 0.0, "mean_absolute_difference_in_changes_between_members_as_percent_of_their_mean_size": 17.0}}}, {"quantity": "shift from free SiHMe3's C bonded to 3 H and Si, in eV", "methods_and_checks": ["Plane-wave PAW DFT in VASP 6.6.1, as the difference of total energies with and without a core hole, corrected on a surface for the hole's periodic images. Each functional takes the same structure, which r²SCAN+rVV10 in our DFT code relaxed, mostly from a learned potential's proposal. Each element's binding energies are tied to one measured line, so the functionals' agreement on their size shows little, and it's their changes between members that test them. The runs have a frozen core, and on our test molecules r²SCAN's 2p shifts of Al, Si, P and S were on average 6 to 7% larger than all-electron PySCF's, by up to 0.6 eV, and some metals' were off by as large a share or more. A small shift whose initial- and final-state parts nearly cancel can be off by a larger one. A member with unlike atoms of an element gives the sort that its note names. Unless the quantity names an element, that atom can be of another element from one member to the next, as the one that binds comes first. Outside metals each face has its own zero, its vacuum level, so a change of binding energy between faces includes that of their potentials, and spectra wouldn't show it as it stands. Members can differ in their site and coverage, and their own records have the known errors."], "members": [{"member": "bare Ru(0001)", "note": "1s of C in C3H9Si, bonded to 3 H and Si, and to Ru of the surface; counted from free SiHMe3's C bonded to 3 H and Si; its sort is unchecked against measurements", "r²SCAN": -1.26, "RPBE": -1.39, "PBEsol": -1.16}, {"member": "Ru(0001), with a quarter layer of O in hcp hollows (2×2)", "note": "1s of C in C3H9Si, bonded to 3 H and Si; counted from free SiHMe3's C bonded to 3 H and Si; its own record has a doubt; its sort is unchecked against measurements. With a hole in every cell the work function is under 2 eV, so the species probably draws too many electrons.", "r²SCAN": -0.56, "RPBE": -0.65, "PBEsol": -0.58}], "agreement": {"margin": 0.1, "all methods": {"on_each_member's_sign": {"agree": 2, "disagree": 0}, "on_each_pair's_order": {"agree": 1, "disagree": 0}}, "RPBE against r²SCAN": {"on_each_member's_sign": {"agree": 2, "disagree": 0}, "on_each_pair's_order": {"agree": 1, "disagree": 0}, "mean_difference": -0.11, "mean_absolute_difference_as_percent_of_the_mean_size": 12.1, "mean_absolute_difference_in_changes_between_members_as_percent_of_their_mean_size": 5.7}, "PBEsol against r²SCAN": {"on_each_member's_sign": {"agree": 2, "disagree": 0}, "on_each_pair's_order": {"agree": 1, "disagree": 0}, "mean_difference": 0.04, "mean_absolute_difference_as_percent_of_the_mean_size": 6.6, "mean_absolute_difference_in_changes_between_members_as_percent_of_their_mean_size": 17.1}}}, {"quantity": "shift from the substrate's own line, of a surface atom that the species has changed, in eV", "methods_and_checks": ["Plane-wave PAW DFT in VASP 6.6.1, as the difference of total energies with and without a core hole, corrected on a surface for the hole's periodic images. Each functional takes the same structure, which r²SCAN+rVV10 in our DFT code relaxed, mostly from a learned potential's proposal. Each element's binding energies are tied to one measured line, so the functionals' agreement on their size shows little, and it's their changes between members that test them. The runs have a frozen core, and on our test molecules r²SCAN's 2p shifts of Al, Si, P and S were on average 6 to 7% larger than all-electron PySCF's, by up to 0.6 eV, and some metals' were off by as large a share or more. A small shift whose initial- and final-state parts nearly cancel can be off by a larger one. A member with unlike atoms of an element gives the sort that its note names. Unless the quantity names an element, that atom can be of another element from one member to the next, as the one that binds comes first. Outside metals each face has its own zero, its vacuum level, so a change of binding energy between faces includes that of their potentials, and spectra wouldn't show it as it stands. Members can differ in their site and coverage, and their own records have the known errors."], "members": [{"member": "bare Ru(0001)", "note": "3d5/2 of surface Ru bonded to H and 9 Ru, and to Si of the species; its sort is unchecked against measurements", "r²SCAN": -0.4, "RPBE": -0.38, "PBEsol": -0.39}, {"member": "Ru(0001), with a quarter layer of O in hcp hollows (2×2)", "note": "3d5/2 of surface Ru bonded to H, O and 9 Ru; its sort is unchecked against measurements", "r²SCAN": 0.07, "RPBE": 0.06, "PBEsol": 0.06}], "agreement": {"margin": 0.1, "all methods": {"on_each_member's_sign": {"agree": 1, "disagree": 0, "too_close_to_tell": 1}, "on_each_pair's_order": {"agree": 1, "disagree": 0}}, "RPBE against r²SCAN": {"on_each_member's_sign": {"agree": 1, "disagree": 0, "too_close_to_tell": 1}, "on_each_pair's_order": {"agree": 1, "disagree": 0}, "mean_difference": 0.005, "mean_absolute_difference_as_percent_of_the_mean_size": 6.4, "mean_absolute_difference_in_changes_between_members_as_percent_of_their_mean_size": 6.4}, "PBEsol against r²SCAN": {"on_each_member's_sign": {"agree": 1, "disagree": 0, "too_close_to_tell": 1}, "on_each_pair's_order": {"agree": 1, "disagree": 0}, "mean_difference": 0.0, "mean_absolute_difference_as_percent_of_the_mean_size": 4.3, "mean_absolute_difference_in_changes_between_members_as_percent_of_their_mean_size": 4.3}}}]}